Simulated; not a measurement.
{"formula": "Ba2VO4", "space_group": "I4/mmm", "property": "infrared spectrum", "method": {"name": "r²SCAN+U (U = 1 eV on V), from the harmonic vibrations at Γ and the Born charges, with those charges from Berry phases, and with the electronic permittivity in HSE06", "program": "dft", "known_error": "In our tests of r²SCAN on 200 measured infrared and Raman lines of 41 crystals, half of the frequencies were within 1.6% and nine in ten within 7%, soft ones worst, but no intensity was compared with a measurement; none of those tests was on a magnet."}, "notes": ["In our tests HSE06's electronic permittivity was 5% below the measured one in MnO, and 7 to 25% below PBEsol+U's in four oxides.", "By symmetry, the optical modes are 2A1g + 2Eg, seen in Raman spectra alone; 3A2u + 4Eu, seen in infrared spectra alone; and B2u, seen in neither.", "Only a few kinds of bond are examined in naming a mode's motion, so it may also stretch others.", "The magnetic order has less symmetry than the atoms, and the modes are averaged over its domains, so any splitting that it causes is left out.", "The lines are at their harmonic, transverse frequencies, and a negative one is imaginary. Stability away from Γ wasn't calculated. Intensities are areas, averaged over directions and for a mole of the formula as it's written. A relative one has the largest as 100, and is null where symmetry forbids the line. Brackets give the direction of the field that is absorbed. Only the main shares of the kinetic energy are given.", "The remaining notes are on the crystal's structure and ground state.", "r²SCAN+U can choose the wrong magnetic order, or give one to a crystal that really has none.", "A U can give moments to a compound with one d electron that really has none, as it does the metal SrVO₃, and VO₂, whose ions really pair."], "caution": "Some of these results are doubtful; see the notes after them.", "structure": {"cell": {"a": 4.037, "c": 13.047}, "sites": [["Ba", "4e", 0, 0, 0.3596], ["V", "2a", 0, 0, 0], ["O", "4c", 0, 0.5, 0], ["O", "4e", 0, 0, 0.1441]], "relaxed_in": "r²SCAN+U (U = 1 eV on V)", "starting_structure": "a calculated one from the Alexandria database"}, "values": {"infrared_active_lines": 7, "strongest_line_cm-1": null, "as_calculated_for_the_unstable_structure": {"strongest_line_cm-1": null, "its_intensity_km_per_mol": null, "total_intensity_km_per_mol": 8626, "highest_polar_longitudinal_frequency_cm-1": 678, "lines": [{"frequency_cm-1": -49, "symmetry": "Eu (⊥ c)", "relative_intensity": 100, "raman_active": false, "kinetic_energy": "O 68%, V 31%", "motion": "stretches V–O"}, {"frequency_cm-1": 99, "symmetry": "Eg", "relative_intensity": null, "raman_active": true, "kinetic_energy": "Ba 100%"}, {"frequency_cm-1": 157, "symmetry": "A1g", "relative_intensity": null, "raman_active": true, "kinetic_energy": "Ba 99%"}, {"frequency_cm-1": 173, "symmetry": "Eu (⊥ c)", "relative_intensity": 4, "raman_active": false, "kinetic_energy": "V 46%, Ba 29%, O 26%"}, {"frequency_cm-1": 185, "symmetry": "A2u (∥ c)", "relative_intensity": 9, "raman_active": false, "kinetic_energy": "O 39%, V 32%, Ba 29%"}, {"frequency_cm-1": 281, "symmetry": "Eg", "relative_intensity": null, "raman_active": true, "kinetic_energy": "O 100%"}, {"frequency_cm-1": 322, "symmetry": "Eu (⊥ c)", "relative_intensity": 26, "raman_active": false, "kinetic_energy": "O 92%"}, {"frequency_cm-1": 338, "symmetry": "B2u", "relative_intensity": null, "raman_active": false, "kinetic_energy": "O 100%"}, {"frequency_cm-1": 425, "symmetry": "A2u (∥ c)", "relative_intensity": 42, "raman_active": false, "kinetic_energy": "O 72%, V 28%", "motion": "stretches V–O"}, {"frequency_cm-1": 458, "symmetry": "Eu (⊥ c)", "relative_intensity": 3, "raman_active": false, "kinetic_energy": "O 98%", "motion": "stretches V–O"}, {"frequency_cm-1": 475, "symmetry": "A2u (∥ c)", "relative_intensity": 9, "raman_active": false, "kinetic_energy": "O 73%, V 27%"}, {"frequency_cm-1": 566, "symmetry": "A1g", "relative_intensity": null, "raman_active": true, "kinetic_energy": "O 99%", "motion": "stretches V–O"}]}}, "ground_state": {"method": "r²SCAN+U", "program": "dft", "energy_above_hull_meV_per_atom": 21, "magnetic_order": "antiferromagnetic"}, "notes_on_the_results": {"notes": ["The mode at 49i cm⁻¹ would give the strongest line if its frequency were real. No line or strength counts as a value, since the structure is unstable.", "The Born charges, as means over directions and each element's atoms, are 2.73 for Ba, 5.54 for V and −2.75 for O. A line's dipole needn't follow from the mean Born charges, since their principal values run from −4.80 to −1.48 for O.", "An imaginary frequency means that in r²SCAN+U the crystal would distort along that vibration. Moving the atoms along the vibration at 49i cm⁻¹ would lower the space group to Imm2 or Fmm2, or further, depending on how its components are combined.", "The remaining notes are on the crystal's structure and ground state.", "The crystal lies 21 meV per atom above another structure of this formula, one from the Materials Project in space group P2_1/c.", "The lowest calculated mixture of competing phases rests on the fitted energy of V, with which that metal's compounds are usually off by 0.1 eV for each of its atoms, and seldom by over 0.3. Alloys and other metal-rich compounds of V are left out in r²SCAN+U, and one of them might lower the mixture."]}, "run_times": {"this_property": ["r²SCAN+U finite-difference Γ-point phonons with their ground state (14 atoms, 120 k-points, spin-polarised): 2.6 min on 16 vCPUs (AMD EPYC).", "r²SCAN+U single point with Berry-phase polarisation, 11 runs (14 atoms, 7×7×7 k-mesh, spin-polarised): 10 to 72 s each on 16 vCPUs (AMD EPYC), summing to 6.2 min.", "HSE06 single point (14 atoms, 36 k-points, spin-polarised): 2.0 min on 16 vCPUs (AMD EPYC).", "HSE06 DFPT permittivity and Born charges with their ground state (14 atoms, 36 k-points, further k-points of its own for the field's response, spin-polarised): 1.9 min on 32 vCPUs (AMD EPYC).", "Together these used 3.9 vCPU-hours."]}}